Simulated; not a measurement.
{"formula": "BaPt2Sn", "space_group": "Pmmn", "property": "plasma frequency and Fermi velocity", "method": {"name": "r²SCAN", "program": "The DFT code and BoltzTraP2 26.3.1", "known_error": "In our tests on 28 metals, its plasma frequencies missed the measured ones by 13% in the median and were mostly too high, most of all in the magnets Fe and FeSn, at 1.7 and 2.6 times the measured."}, "notes": ["BoltzTraP2 interpolated the bands from 1155 irreducible k-points. The sums over the Fermi surface are at 300 K, without spin–orbit coupling. The plasma frequency is Drude's, unscreened. All electrons are taken to have one mean free path λ, which isn't calculated. Correlations that make electrons heavier are left out."], "structure": {"origin_choice": 2, "cell": {"a": 4.629, "b": 7.298, "c": 6.143}, "sites": [["Ba", "2a", 0.25, 0.25, 0.1341], ["Pt", "4e", 0.25, 0.0563, 0.6152], ["Sn", "2b", 0.25, 0.75, 0.3661]], "relaxed_in": "r²SCAN", "starting_structure": "a guess, made by putting other elements into a known structure and scaling its cell"}, "values": {"plasma_frequency_eV": 3.47, "rms_fermi_velocity_1e5_m_per_s": 5.38, "resistivity_times_mean_free_path_1e-16_ohm_m2": 25.7, "lowest_plasma_frequency_eV": 1.28, "highest_plasma_frequency_eV": 4.37, "resistivity_times_mean_free_path_along_best_axis_1e-16_ohm_m2": 17.1, "resistivity_times_mean_free_path_along_worst_axis_1e-16_ohm_m2": 104}, "ground_state": {"method": "r²SCAN", "program": "dft", "energy_above_hull_meV_per_atom": 46, "magnetic_order": "none"}, "notes_on_the_results": {"notes": ["The plasma frequency is 4.37 eV along b, 3.93 along a and 1.28 along c, with a root mean square of 3.47. On their own k-mesh, these sums have 0.41 states per eV and atom at the Fermi level.", "The resistivity times λ is 17.1 × 10⁻¹⁶ Ω m² along b, 20.6 along a and 104 along c, with a harmonic mean of 25.7.", "The remaining notes are on the crystal's structure and ground state.", "Another structure of this formula, one from Alexandria in space group Pnma, lies 20 meV per atom below the crystal."]}, "run_times": {"this_property": ["r²SCAN single point with band energies (8 atoms, 224 k-points, bands at 75 k-points): 26 s on 4 vCPUs (Intel Xeon).", "r²SCAN single point with band energies, 6 runs (8 atoms, 224 k-points): from 9 s (bands at 180 k-points) to 27 s (bands at 1,155 k-points) on 16 vCPUs (AMD EPYC), summing to 94 s.", "BoltzTraP2, band interpolation and Boltzmann transport, 4 runs (8 atoms, 4 bands): from 3 s (180 irreducible k-points) to 8 s (1,155 irreducible k-points) on 4 vCPUs (AMD EPYC), summing to 19 s.", "Together these used 28 vCPU-minutes."]}}